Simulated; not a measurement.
{"formula": "SrPbF6", "space_group": "Fm-3m", "property": "effective masses", "method": {"name": "r²SCAN without spin–orbit coupling or phonons, as the bare bands' conductivity masses, averaged over each edge's carriers at 300 K", "program": "The DFT code and BoltzTraP2 26.3.1", "known_error": "We have no test on bands as narrow as its holes', whose masses depend strongly on the functional, and whose real carriers often hop as small polarons, while in our tests the electrons' masses of 12 semiconductors were 8% off HSE06's."}, "notes": ["The distance to the next band is the least at one k-point, among the states within 0.1 eV of the edge.", "The remaining notes are on the crystal's structure and ground state.", "The gap of a halide in r²SCAN is typically 25 to 35% too narrow, by our tests."], "caution": "Some of these results are doubtful; see the notes after them.", "values": {"electron_mass_mₑ": 1.1, "electron_density_of_states_mass_mₑ": 1.0, "effective_density_of_conduction_states_at_300_K_per_cm3": 2.7e+19, "conduction_bottom_at": "Γ", "distance_to_the_next_conduction_band_eV": 4.6, "hole_mass_mₑ": 7.6, "hole_density_of_states_mass_mₑ": 25, "effective_density_of_valence_states_at_300_K_per_cm3": 3.1e+21, "valence_top_at": "Γ", "distance_to_the_next_valence_band_eV": 0.0}, "structure": {"cell": {"a": 8.951}, "sites": [["Sr", "4a", 0, 0, 0], ["Pb", "4b", 0.5, 0.5, 0.5], ["F", "24e", 0.2688, 0, 0]], "relaxed_in": "r²SCAN", "starting_structure": "a calculated one from the Open Quantum Materials Database"}, "ground_state": {"method": "r²SCAN", "program": "dft", "energy_above_hull_meV_per_atom": 33, "magnetic_order": "none"}, "notes_on_the_results": {"notes": ["Three bands meet at the valence top, to within 5 meV.", "HSE06 puts the valence top at L, so the holes' masses may differ from these.", "The remaining notes are on the crystal's structure and ground state.", "The crystal lies 33 meV per atom above another structure of this formula, one built by analogy with a form of SrHfF₆, in space group P2_1/c."]}, "run_times": {"this_property": ["r²SCAN single point with band energies, 4 runs (8 atoms, 4×4×4 k-mesh): from 4 s (bands at 1 k-point) to 7 s (bands at 59 k-points) on 4 vCPUs (AMD EPYC), summing to 24 s.", "r²SCAN single point with band energies, 2 runs (8 atoms, 4×4×4 k-mesh, bands at 320 k-points): 8 s each on 16 vCPUs (AMD EPYC).", "BoltzTraP2, band interpolation and Boltzmann transport (8 atoms, 9 bands, 163 irreducible k-points): 7 s on 4 vCPUs (Intel Xeon).", "Together these used 6.3 vCPU-minutes."]}}